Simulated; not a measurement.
{"formula": "Ba2LaMoO6", "space_group": "C2/m", "property": "magnetic ground state among collinear orders", "method": {"name": "r²SCAN+U (U = 2.7 eV on Mo)", "program": "dft", "known_error": "On oxides and halides with a U in our tests, it told rightly whether a magnet has a net moment or is an antiferromagnet in 158 of 184, missed measured ordered moments by 0.3 μB on average, and gave an order to 10 of 11 that really have none. Its competing phases and elements may have used any of our builds. Put on one zero, their energies agreed within 0.13 meV per atom in nine of ten, but about one magnetic run in fifty ended in another state."}, "notes": ["The moments are spins alone, and a site's is that within a sphere whose radius is about 0.4 of its atom's shortest bond. That holds only a third to three quarters of a 4d or 5d ion's spin.", "The gap in r²SCAN+U may be too narrow, but a U on Mo or W can also open a gap in a crystal that is really a metal.", "A U can give moments to a compound with one d electron that really has none, as it does the metal SrVO₃, and VO₂, whose ions really pair.", "With a U, an order of the d orbitals can distort a crystal far more than it really does."], "caution": "Some of these results are doubtful; see the notes after them.", "values": {"magnetic_order": "antiferromagnetic", "kind_of_order_is_decided_in_this_method": true, "net_moment_μB_per_formula_unit": 0.0, "site_moments_μB": {"Mo": [0.52, -0.52]}, "list_of_orders": [{"order": "the ground state's order (spins opposed in all of the Mo–Mo pairs at 6.03 Å, none at 6.10 Å and all at 6.14 Å)", "energy_meV_per_magnetic_atom": -9.8}, {"order": "spins opposed in none of the Mo–Mo pairs at 6.03 Å, all at 6.10 Å and all at 6.14 Å", "energy_meV_per_magnetic_atom": -8.8}, {"order": "spins opposed in half of the Mo–Mo pairs at 6.03 Å, half at 6.10 Å and half at 6.14 Å", "energy_meV_per_magnetic_atom": -4.9}, {"order": "parallel spins", "energy_meV_per_magnetic_atom": 0}]}, "structure": {"cell": {"a": 8.47, "b": 8.771, "c": 6.031, "beta": 134.56}, "sites": [["Ba", "4g", 0, 0.2525, 0], ["La", "2c", 0, 0, 0.5], ["Mo", "2d", 0, 0.5, 0.5], ["O", "4h", 0, 0.2688, 0.5], ["O", "4i", 0.2292, 0, 0.3986], ["O", "4i", 0.3213, 0, 0.0408]], "relaxed_in": "r²SCAN+U (U = 2.7 eV on Mo)", "starting_structure": "a guess, made by putting other elements into another crystal's structure, and relaxing or resizing it with learned potentials"}, "ground_state": {"method": "r²SCAN+U", "program": "dft", "energy_above_hull_meV_per_atom": 18}, "notes_on_the_results": {"notes": ["By their coarse meshes of k-points, the list's energies can be several meV off.", "The crystal's relaxation began in space group I4/m with 10 atoms in the primitive cell, and didn't keep that symmetry.", "Spins are opposed in all of the Mo–Mo pairs at 6.03 Å and in none at 6.10 Å. The spins form alternating (001) layers, 4.3 Å apart. With its spins parallel, the net moment is 1.00 μB per formula unit, which counts the spin outside the spheres too.", "This is the lowest state found from seven collinear starts. The list's distances and energies, per Mo, are from rougher runs with fewer k-points, on the structure relaxed from parallel spins. With the full k-points, and relaxed only where that promised a gain, this state lies 9.8 meV per Mo below parallel spins. Relaxing this order promised next to no gain, so its structure is the one to which the parallel start relaxed. The list leaves out further states, from +0.7 up.", "The electrons with a U may settle in several states, and this is the lowest that a search found in this cell. The orbitals with a U have less symmetry than the starting structure, and the atoms were free to follow. A run that starts from free atoms' orbitals, with high parallel spins, ends instead in a metal. That lies 18 meV per atom above the lowest state that a search of the orbitals finds, with both on a starting guess that a learned potential had relaxed and DFT hadn't."]}}